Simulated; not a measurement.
{"formula": "YAg5S4", "space_group": "Immm", "property": "electric field gradients and quadrupole couplings", "method": {"name": "r²SCAN", "program": "dft", "known_error": "In our tests on 74 crystals, 83 quadrupole couplings of various elements lay typically 10% from the measured ones, and within 25% four times in five, though small ones can be far off."}, "notes": ["The gradients are for atoms at rest. Vzz is the tensor's principal value of largest size. A coupling is the size of eQVzz/h, for the isotope's tabulated quadrupole moment Q (Stone, IAEA, INDC(NDS)-0833, 2021). A site's number counts its element's sites in the structure's order.", "The remaining notes are on the crystal's structure and ground state.", "r²SCAN puts Cu's and Ag's filled d levels too high, so such a compound's gap is typically 0.6 to 1.1 eV too narrow, and can close."], "caution": "Some of these results are doubtful; see the notes after them.", "structure": {"cell": {"a": 4.021, "b": 7.359, "c": 14.221}, "sites": [["Ag", "2a", 0, 0, 0], ["Ag", "8l", 0, 0.2612, 0.3214], ["Y", "2d", 0.5, 0, 0.5], ["S", "4h", 0, 0.2583, 0.5], ["S", "4j", 0.5, 0, 0.3062]], "relaxed_in": "r²SCAN", "starting_structure": "a calculated one from the Alexandria database"}, "values": {"sites": {"Ag1": {"Vzz_1e21_V_per_m2": 14.3, "asymmetry": 0.14}, "Ag2": {"Vzz_1e21_V_per_m2": -7.09, "asymmetry": 0.37}, "Y": {"Vzz_1e21_V_per_m2": 1.99, "asymmetry": 0.59}, "S1": {"Vzz_1e21_V_per_m2": -4.15, "asymmetry": 0.9, "Vzz_axis": "along b", "isotope": "33S", "quadrupole_coupling_size_MHz": 6.97, "highest_NQR_line_MHz": 3.92}, "S2": {"Vzz_1e21_V_per_m2": 5.37, "asymmetry": 0.4, "Vzz_axis": "along b", "isotope": "33S", "quadrupole_coupling_size_MHz": 9.02, "highest_NQR_line_MHz": 4.63}}}, "ground_state": {"method": "r²SCAN", "program": "dft", "energy_above_hull_meV_per_atom": 63, "magnetic_order": "none"}, "notes_on_the_results": {"notes": ["By Löwdin's projections, S1's p orbital along the axis of Vzz holds 1.68 electrons, and the two across it 1.64 each on average; S2's p orbital along the axis of Vzz holds 1.61 electrons, and the two across it 1.69 each on average. These counts move charge from anions to cations, so they compare only between sites with like neighbours, and to about 0.03 electron. In our tests an imbalance of under 0.2 electron followed the gradient poorly.", "Where the asymmetry is near 1, Vzz's sign and axis say little."]}, "run_times": {"this_property": ["r²SCAN single point with electric field gradients (10 atoms, 192 k-points): 14 s on 4 vCPUs (AMD EPYC).", "r²SCAN single point (10 atoms, 192 k-points): 20 s on 4 vCPUs (AMD EPYC).", "Together these used 2.3 vCPU-minutes."]}}